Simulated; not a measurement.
{"formula": "Ca2MnPt3Ge4", "space_group": "P-4m2", "property": "magnetic moments under pressure", "method": {"name": "r²SCAN, from cells of slightly less and more volume with the shape and atoms relaxed, at 0 K", "program": "dft", "known_error": "In our tests of r²SCAN on three strongly magnetic metals, the net moment's fall with pressure was within 12% of the measured one in two of them, but three times too small in YFe₂, and in 29 crystals whose d ln m/d ln V was 1 or more, another meta-GGA found no magnetic order in half, and typically differed by a factor of two in the rest."}, "notes": ["The values leave out spin–orbit coupling.", "The remaining notes are on the crystal's structure and ground state.", "r²SCAN can give a metal moments that are too large, or that the real one lacks, and can choose the wrong order."], "caution": "The crystal's structure or ground state is in some doubt; see the notes after the results.", "values": {"log_moment_slope_with_log_volume": 0.57, "hydrostatic_bulk_modulus_GPa": 104}, "structure": {"cell": {"a": 4.236, "c": 10.479}, "sites": [["Ca", "2g", 0, 0.5, 0.2508], ["Mn", "1a", 0, 0, 0], ["Pt", "1b", 0.5, 0.5, 0], ["Pt", "2g", 0, 0.5, 0.6273], ["Ge", "1c", 0.5, 0.5, 0.5], ["Ge", "1d", 0, 0, 0.5], ["Ge", "2g", 0, 0.5, 0.8646]], "relaxed_in": "r²SCAN", "starting_structure": "a calculated one from the Alexandria database"}, "ground_state": {"method": "r²SCAN", "program": "dft", "energy_above_hull_meV_per_atom": 20, "magnetic_order": "ferromagnetic", "kind_of_order_is_decided_in_this_method": false}, "notes_on_the_results": {"notes": ["With 2% less and more volume (steps of 0.02 in ln V), and the shape and atoms relaxed, in the same magnetic order, the pressure changes by +2.17 and −1.99 GPa, which is a bulk modulus of 104 GPa. Each 1% of volume changes a by 0.46% and c by 0.09%.", "The integral of the spin density's size, which is 0.46 μB per atom, changes by −1.16% when squeezed and by +1.11% when stretched, so d ln m/d ln V is 0.57. The net moment changes by −0.057 and +0.056 μB per formula unit.", "The remaining notes are on the crystal's structure and ground state.", "The magnetic order is undecided, since the lowest states are too close to rank with confidence."]}, "run_times": {"this_property": ["r²SCAN relaxation in a fixed cell, 5 runs (10 atoms, 486 k-points, spin-polarised): from 20 s (1 step) to 41 s (4 steps) on 16 vCPUs (AMD EPYC), summing to 2.8 min."]}}